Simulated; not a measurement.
{"formula": "CrTiV2O10", "space_group": "P-4m2", "property": "relaxed structure and formation energy", "method": {"name": "r²SCAN+rVV10", "program": "dft", "known_error": "On layered crystals in our tests, it missed measured formation enthalpies by 0.08 eV per atom and volumes by 1.9% on average. Its competing phases and elements may have used any of our builds. Put on one zero, their energies agreed within 0.13 meV per atom in nine of ten, but about one magnetic run in fifty ended in another state."}, "notes": ["A learned potential took the relaxation's first steps, and DFT finished it. No distortion of lower symmetry was looked for, except any that an order of spins or orbitals brings, so the crystal may be unstable against one.", "The hull is built from a list of measured and predicted phases of these elements, in the same method. Most of those were relaxed by a learned potential and then loosely by DFT, which in a few left the potential's cell as it was.", "In our tests the cohesive energies of 22 transition metals missed by 0.4 eV per atom on average, and a compound carries its elements' errors in proportion.", "A label such as O1 counts that element's sites, in the structure's order.", "Our list of phases has no other structure of this formula, so none was compared.", "The gap in r²SCAN+rVV10 is typically 20 to 30% too narrow, by our tests."], "values": {"formation_energy_eV_per_atom": -2.376, "energy_above_hull_meV_per_atom": 88, "cohesive_energy_eV_per_atom": 5.73, "band_gap_eV": 1.58, "gap_is_direct": true, "least_direct_gap_eV": 1.58, "density_g_per_cm3": 3.41, "volume_Å3_per_atom": 12.6, "magnetic_order": "none", "dimensions_of_bonding": 2, "is_polar": false, "nearest_neighbours_Å": {"V–O": 1.59, "Cr–O": 1.64, "Ti–O": 1.82}, "neighbours": {"Cr": "4 O at 1.64 Å [CrO₄ tetrahedron]", "Ti": "4 O at 1.82 Å [TiO₄ tetrahedron]", "V": "5 O (1 at 1.59, 2 at 1.80 and 2 at 1.97 Å) [VO₅ square pyramid; 1 more O at 2.54 Å]", "O1": "1 V at 1.59 Å", "O2": "1 Cr at 1.64 Å and 1 V at 1.97 Å (Cr–O–V 134°)", "O3": "1 V at 1.80 Å and 1 Ti at 1.82 Å (V–O–Ti 133°)"}, "shortest_distances_of_other_pairs_Å": {"Cr–V": 3.32, "Ti–V": 3.32}, "lowest_mixture_of_other_formulas": [{"formula": "V2O5", "space_group": "P4/n", "share_of_atoms": 0.5, "formation_energy_eV_per_atom": -2.507, "structure_is_from": "our own calculations"}, {"formula": "TiO2", "space_group": "Pbcn", "share_of_atoms": 0.214, "formation_energy_eV_per_atom": -3.38, "structure_is_from": "the Materials Project"}, {"formula": "CrO2", "space_group": "P4_2/mnm", "share_of_atoms": 0.214, "formation_energy_eV_per_atom": -2.245, "structure_is_from": "the Materials Project"}, {"formula": "O2", "space_group": "C2/m", "share_of_atoms": 0.071, "formation_energy_eV_per_atom": -0.068, "structure_is_from": "the Materials Project"}], "energy_above_that_mixture_meV_per_atom": 88}, "structure": {"cell": {"a": 6.54, "c": 4.124}, "sites": [["Cr", "1a", 0, 0, 0], ["Ti", "1b", 0.5, 0.5, 0], ["V", "2g", 0, 0.5, 0.1409], ["O", "2g", 0, 0.5, 0.7561], ["O", "4j", 0.2039, 0, 0.7701], ["O", "4k", 0.2672, 0.5, 0.243]], "relaxed_in": "r²SCAN+rVV10", "before_relaxation": {"source": "a calculated one from the Materials Project", "space_group": "P-4m2", "cell": {"a": 6.649, "c": 4.456}, "sites": [["Cr", "1a", 0, 0, 0], ["Ti", "1b", 0.5, 0.5, 0], ["V", "2g", 0, 0.5, 0.1203], ["O", "2g", 0, 0.5, 0.7567], ["O", "4j", 0.2051, 0, 0.7859], ["O", "4k", 0.2666, 0.5, 0.2224]]}}, "notes_on_the_results": {"notes": ["Through its 4 O, Cr shares corners with 4 V. Through its 4 O, Ti shares corners with 4 V. Through its 5 O, V shares corners with 2 Cr and 2 Ti.", "The strongest bonds, judged by their lengths, form layers, and the shortest contact between those is V–O at 2.54 Å. The longer bonds between the layers would make it count as three-dimensional if all were about 0.1 Å shorter, so calling it layered says little about how firmly the layers hold.", "The formation energy is relative to antiferromagnetic bcc Cr, ω-Ti (lower in r²SCAN+rVV10 than its usual form), bcc V and O₂ molecules.", "The V₂O₅ in the mixture lies 13 meV per atom below a measured form, which is in space group Pmmn (COD 2020756).", "The TiO₂ in the mixture lies 9 meV per atom below its usual form, which is in space group P4_2/mnm (COD 9001681).", "No lower state came from starting with parallel or opposed spins.", "The band gap is direct, at Γ."]}, "run_times": {"relaxation_and_ground_state": ["The learned potential PET-OMat, first guess at the structure, which DFT may not use (14 atoms): 9 s on 4 vCPUs (AMD EPYC).", "r²SCAN+rVV10 single point, 6 runs (14 atoms): from 6 s (45 k-points, light settings) to 19 s (128 k-points, spin-polarised, light settings) on 4 vCPUs (AMD EPYC), summing to 85 s.", "r²SCAN+rVV10 single point, 3 runs (28 atoms, spin-polarised, light settings): from 11 s (45 k-points) to 20 s (64 k-points) on 16 vCPUs (AMD EPYC), summing to 43 s.", "r²SCAN+rVV10 relaxation, 2 runs (14 atoms, 48 k-points): 12 s (2 steps) and 17 s (8 steps) on 4 vCPUs (AMD EPYC).", "r²SCAN+rVV10 single point with band energies (14 atoms, 48 k-points, bands at 60 k-points): 6 s on 16 vCPUs (AMD EPYC).", "r²SCAN+rVV10 single point with band energies (14 atoms, 48 k-points, bands at 3 k-points): 9 s on 4 vCPUs (AMD EPYC).", "Together these used 22 vCPU-minutes."]}}